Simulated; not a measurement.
{"formula": "PdCu3", "space_group": "Pm-3m", "property": "relaxed structure and ground state", "method": {"name": "rev-vdW-DF2", "program": "VASP 6.6.1", "in_general": "The crystal is relaxed with density functional theory in VASP, a plane-wave PAW code, using rev-vdW-DF2, a nonlocal van der Waals functional, with spin. DFT starts from a learned potential's guess (PET-MAD or PET-OMat) where that lies near the starting structure, and from the starting structure too where the guess goes far. A few collinear magnetic orders are tried wherever a moment survives, and the relaxation keeps the starting symmetry unless such an order lowers it. All this is at 0 K, for perfectly ordered crystals, without zero-point energy, spin–orbit coupling or a Hubbard U. VASP gives the energies, forces and stresses, and our own optimiser moves the atoms and the cell, with the stress corrected for the finite cutoff."}, "values": {"volume_Å3_per_atom": 12.62, "density_g_per_cm3": 9.77, "formation_energy_eV_per_atom": -0.103, "band_gap_eV": 0.0, "magnetic_order": "none"}, "structure": {"cell": {"a": 3.695}, "sites": [["Pd", "1a", 0, 0, 0], ["Cu", "3c", 0, 0.5, 0.5]], "relaxed_in": "rev-vdW-DF2", "starting_structure": "a measured one from the Crystallography Open Database", "before_relaxation": {"space_group": "Pm-3m", "cell": {"a": 3.69}, "sites": [["Pd", "1a", 0, 0, 0], ["Cu", "3c", 0, 0.5, 0.5]]}}, "measured": ["Measured at an unlisted temperature: a = 3.690 Å (Wyckoff, The Structure of Crystals, second edition, 1931; COD 5910109). Cells that old were often given in kX units, and so may be 0.2% too short. The relaxed volume is 0.4% larger."], "notes_on_the_results": {"notes": ["Relaxed PdCu₃: space group Pm-3m, 4 atoms in the primitive cell, 12.62 Å³ per atom, 9.77 g/cm³", "Neighbours: Pd has 12 Cu at 2.61 Å [cuboctahedron]. Cu has 4 Pd at 2.61 Å and 8 Cu at 2.61 Å [cuboctahedron]. The shortest Pd–Pd distance is 3.70 Å.", "Formation energy: −0.103 eV per atom, from fcc Pd (space group Fm-3m, ferromagnetic in rev-vdW-DF2, unlike the real metal) and fcc Cu (space group Fm-3m).", "Magnetism: no moments. No lower state came from starting with parallel spins.", "Band gap (rev-vdW-DF2): none, so it is a metal. The density of states at the Fermi level, averaged over about 0.1 eV, is 0.40 per eV per atom."]}, "run_times": {"this_calculation": ["VASP, rev-vdW-DF2 single point, 3 runs (4 atoms, light settings): from 16 s (5×5×5 k-mesh, spin-polarised) to 34 s (500 k-points, spin-polarised) on 16 vCPUs (AMD EPYC), summing to 67 s.", "The learned potential PET-OMat, finite-difference Hessian to precondition DFT's relaxation, 2 runs (4 atoms): 5 s each on 4 vCPUs (AMD EPYC).", "VASP, rev-vdW-DF2 relaxation, 2 runs (4 atoms, 3 steps): 34 s (500 k-points) and 63 s (2,000 k-points) on 16 vCPUs (AMD EPYC).", "VASP, rev-vdW-DF2 single point with band energies (4 atoms, 864 k-points, bands at 85 k-points): 39 s on 16 vCPUs (AMD EPYC).", "Together these used 55 vCPU-minutes."]}}